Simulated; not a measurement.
{"formula": "GdLu(PO4)2", "space_group": "I-4m2", "property": "magnetocrystalline anisotropy and orbital moments", "method": {"name": "r²SCAN with spin–orbit coupling, in the projected form, by second variation, and then self-consistently", "program": "dft", "known_error": "On insulators of Gd and Eu in our tests, the results that passed our checks missed the measured anisotropy by up to 0.4 meV for each such atom. r²SCAN has no unique form for spins that can tilt. On 60 random magnets with small cells, in the DFT code but with older PAW data and coarser k-meshes, the spin–orbit part in its multicollinear form, which we trust less, differed from the projected form's by a median of 21%, and had the other sign for 6."}, "notes": ["These values belong to the calculated collinear order, which may well not be the real one, and another order would have others.", "A half-filled f shell has next to no orbital moment, so its own anisotropy is small. In our tests on gadolinium and on compounds of it and of europium, the results that passed our checks missed the measured anisotropy by up to 0.4 meV for each such atom in insulators, in r²SCAN, and by up to 1.8 in metals, in PBEsol.", "The anisotropy is for 0 K, and includes the dipolar energy. We haven't tested the orbital moments against measurements.", "The remaining notes are on the crystal's structure and ground state.", "The gap in r²SCAN is typically 20 to 30% too narrow, by our tests.", "r²SCAN can choose the wrong magnetic order, or give one to a crystal that really has none."], "caution": "Some of these results are doubtful; see the notes after them.", "structure": {"cell": {"a": 6.896, "c": 6.025}, "sites": [["Gd", "2a", 0, 0, 0], ["Lu", "2c", 0, 0.5, 0.25], ["P", "2b", 0, 0, 0.5], ["P", "2d", 0, 0.5, 0.75], ["O", "8i", 0.177, 0, 0.6569], ["O", "8i", 0.3273, 0, 0.0882]], "relaxed_in": "r²SCAN", "starting_structure": "a guess, made by putting other elements into another crystal's structure, and relaxing or resizing it with learned potentials"}, "values": {"anisotropy_constant_MJ_per_m3": 0.049, "anisotropy_energy_meV_per_magnetic_atom": 0.044, "easy_axis": "c", "direction_is_clear_of_the_known_error": false, "spin_magnetisation_T": 0.57, "orbital_moments_μB": {"spins along c": {"Gd": 0.015}, "spins along a": {"Gd": 0.014}}}, "ground_state": {"method": "r²SCAN", "program": "dft", "energy_above_hull_meV_per_atom": 8, "magnetic_order": "ferromagnetic", "kind_of_order_is_decided_in_this_method": false}, "notes_on_the_results": {"notes": ["Spin–orbit coupling is added to the collinear state by second variation, and then self-consistently. In r²SCAN the spin moments within atomic spheres are Gd 6.87 μB. Without spin–orbit coupling, and on a rough k-mesh, the gap is about 5.3 eV. With the coupling, the narrowest in the self-consistent runs is 5.10 eV.", "The easy axis comes out as c. Spins at right angles to it, along a, cost 0.044 meV per magnetic atom more, so K = 0.049 MJ/m³. K is less than semilocal functionals can miss by for half-filled f shells, so which direction is easier isn't settled.", "In meV per magnetic atom, the energy along a less that along c is made of +0.044 from spin–orbit coupling in second variation, −0.002 from making it self-consistent and +0.002 from the dipolar fields between the atoms (without a sample's shape). Half the change in each element's spin–orbit energy is Gd +0.046, Lu −0.004, P +0.000, O +0.002. That splits what two elements cause together equally between them, and would add up to the first part if second order were exact.", "Orbital moments are means over a site's atoms, projected on orthogonalised (Löwdin) atomic orbitals, in second variation, and positive where parallel to the atom's spin.", "The anisotropy field 2|K|/M would be 0.217 T and the hardness 0.44, but no field, magnetic hardness or energy product is given as a value, since K's sign isn't settled.", "The dipolar part is summed over the spin density of the run without spin–orbit coupling. It leaves out each atom's field on itself, taking an atom to be all the points that lie nearest to it. With touching spheres as the atoms, it would be +0.003 meV per magnetic atom, in place of +0.002.", "In its projected form, r²SCAN sees the spin density only along the direction that is being tested, so a tilt of the spins away from that direction has no exchange field.", "The finest k-mesh has 512 points, with a smearing of 0.05 eV. The directions are compared by their free energies at that smearing. The PAW data and the cutoff, of 594 eV, are the defaults of the DFT code.", "The remaining notes are on the crystal's structure and ground state.", "The magnetic order is undecided, since the lowest states are too close to rank with confidence."]}, "run_times": {"this_property": ["r²SCAN single point (12 atoms, 4×4×4 k-mesh, spin-polarised): 18 s on 8 vCPUs (Intel Xeon).", "NumPy and SciPy, dipolar sum over the spin density: 9 s on 8 vCPUs (Intel Xeon).", "r²SCAN single point with force-theorem magnetic anisotropy, continued from the converged state (12 atoms, 4×4×4 k-mesh, 8×8×8 k-mesh for the non-self-consistent bands, spin-polarised): 98 s on 8 vCPUs (Intel Xeon).", "r²SCAN+SOC single point, 2 runs (12 atoms, 8×8×8 k-mesh, non-collinear): 2.8 to 5.1 min each on 8 vCPUs (Intel Xeon).", "Together these used 79 vCPU-minutes."]}}